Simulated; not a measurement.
{"formula": "Tl4SiS4", "space_group": "Cc", "property": "relaxed structure and formation energy", "method": {"name": "r²SCAN+rVV10", "program": "our DFT code", "known_error": "On compounds with a large volume per atom in our tests, it missed measured formation enthalpies by 0.06 eV per atom and volumes by 1.7% on average. Its competing phases and elements may have used any of our builds. Put on one zero, their energies agreed within 0.13 meV per atom in nine of ten, but about one magnetic run in fifty ended in another state."}, "notes": ["A learned potential took the relaxation's first steps, and DFT finished it. No distortion of lower symmetry was looked for, except any that an order of spins or orbitals brings, so the crystal may be unstable against one.", "The values with spin–orbit coupling rest on a further run, with no atom moved. All the others leave it out. In our tests on six compounds, our DFT code and VASP differed by 0.01 eV per atom on average in the coupling's effect on the formation energy.", "The hull is built from a list of measured and predicted phases of these elements, in the same method. Most of those were relaxed by a learned potential and then loosely by DFT, which in a few left the potential's cell as it was.", "Without spin–orbit coupling, which lowers free atoms of Tl, Pb, Bi and Po, the cohesive energy is too high.", "A label such as Tl1 counts that element's sites, in the structure's order.", "The formation energy is relative to hcp Tl, diamond Si and orthorhombic S₈.", "Our list of phases has no other structure of this formula, so none was compared.", "The gap in r²SCAN+rVV10 is typically 20 to 30% too narrow, by our tests.", "With spin–orbit coupling a gap in r²SCAN+rVV10 is usually too narrow, so it needn't be nearer the real one than the gap without."], "structure": {"cell": {"a": 12.526, "b": 11.184, "c": 7.513, "beta": 112.79}, "sites": [["Tl", "4a", 0, -0.0022, 0], ["Tl", "4a", 0.0902, 0.2909, 0.4738], ["Tl", "4a", 0.1625, 0.374, 0.9953], ["Tl", "4a", 0.2967, 0.1133, 0.9042], ["Si", "4a", 0.3731, 0.2102, 0.4487], ["S", "4a", 0.2066, 0.1475, 0.2644], ["S", "4a", 0.3523, 0.3484, 0.6271], ["S", "4a", 0.456, 0.2779, 0.2709], ["S", "4a", 0.4693, 0.0641, 0.6211]], "relaxed_in": "r²SCAN+rVV10", "before_relaxation": {"source": "a calculated one from the Materials Project", "space_group": "Cc", "cell": {"a": 12.743, "b": 11.423, "c": 7.656, "beta": 113.69}, "sites": [["Tl", "4a", 0, 0.0054, 0], ["Tl", "4a", 0.0953, 0.2826, 0.46], ["Tl", "4a", 0.1646, 0.371, 0.9894], ["Tl", "4a", 0.3072, 0.112, 0.9093], ["Si", "4a", 0.3805, 0.2074, 0.4449], ["S", "4a", 0.2158, 0.1448, 0.2608], ["S", "4a", 0.3613, 0.34, 0.6245], ["S", "4a", 0.4609, 0.2763, 0.2716], ["S", "4a", 0.4794, 0.0658, 0.6158]]}}, "values": {"formation_energy_eV_per_atom": -0.626, "energy_above_hull_meV_per_atom": 0, "cohesive_energy_eV_per_atom": 3.57, "band_gap_eV": 2.11, "gap_is_direct": false, "least_direct_gap_eV": 2.32, "density_g_per_cm3": 6.67, "volume_Å3_per_atom": 26.95, "magnetic_order": "none", "formation_energy_with_spin_orbit_eV_per_atom": -0.565, "band_gap_with_spin_orbit_eV": 1.84, "least_direct_gap_with_spin_orbit_eV": 2.11, "dimensions_of_bonding": 3, "is_polar": true, "nearest_neighbours_Å": {"Si–S": 2.12, "Tl–S": 2.92}, "neighbours": {"Tl1": "5 S at 2.94 to 3.37 Å, 3 Tl (1 at 3.45 and 2 at 3.76 Å) and 1 Si at 3.59 Å [1 more S at 4.00 Å]", "Tl2": "6 S at 2.97 to 3.76 Å, 5 Tl at 3.45 to 3.84 Å and 2 Si at 3.73 and 3.83 Å", "Tl3": "3 S (1 at 3.00, 1 at 3.01 and 1 at 3.15 Å), 3 Tl (1 at 3.56, 1 at 3.78 and 1 at 3.84 Å) and 1 Si at 3.63 Å [2 more S at 3.61 Å]", "Tl4": "6 S at 2.92 to 3.61 Å and 2 Tl at 3.56 and 3.67 Å [1 more S at 4.17 Å]", "Si": "4 S (1 at 2.12, 2 at 2.13 and 1 at 2.14 Å) [SiS₄ tetrahedron]", "S1 and S3": "1 Si at 2.12 to 2.13 Å and 5 Tl at 2.97 to 3.37 Å", "S2": "1 Si at 2.13 Å and 4 Tl at 2.94 to 3.48 Å", "S4": "1 Si at 2.14 Å and 3 Tl (1 at 2.92, 1 at 2.97 and 1 at 3.00 Å)"}, "lowest_mixture_of_other_formulas": [{"formula": "Tl2SiS3", "space_group": "P-1", "share_of_atoms": 0.667, "formation_energy_eV_per_atom": -0.691, "structure_is_from": "the Materials Project"}, {"formula": "Tl2S", "space_group": "P3", "share_of_atoms": 0.333, "formation_energy_eV_per_atom": -0.418, "structure_is_from": "the Materials Project"}], "energy_above_that_mixture_meV_per_atom": -26}, "measured": ["Measured on Tl4SiS4 (phase not stated): band gap 2.2 eV.", "Measured on Tl4SiS4 (monoclinic): density 6.59 g/cm³ (calculated from lattice parameters, X-ray)."], "notes_on_the_results": {"notes": ["Through its 3 to 6 S, each Tl shares a face with 0 to 1 Tl, edges with 2 to 6 Tl and 1 to 3 Si, and corners with 8 to 14 Tl (Tl–S–Tl 67 to 155°) and 0 to 3 Si. Through its 4 S, Si shares edges with 7 Tl, and corners with 6 Tl.", "No moments survive from a start with parallel spins.", "The band gap is indirect, from the zone-boundary point k = (1, 0, 0) to a point near k = (0.26, 0, −0.12). The least direct gap lies at a point near k = (0.22, 0, 0.27). Here k is in the reciprocal axes of the conventional cell."]}, "run_times": {"relaxation_and_ground_state": ["The learned potential PET-MAD, first guess at the structure, which DFT may not use (18 atoms): 13 s on 4 vCPUs (AMD EPYC).", "Our DFT code, r²SCAN+rVV10 single point (18 atoms, 18 k-points, spin-polarised): 12 s on 16 vCPUs (AMD EPYC).", "Our DFT code, r²SCAN+rVV10 single point (18 atoms, 12 k-points): 10 s on 4 vCPUs (AMD EPYC).", "Our DFT code, r²SCAN+rVV10 relaxation, 2 runs (18 atoms): 18 s (80 k-points, 2 steps) and 21 s (18 k-points, 8 steps) on 16 vCPUs (AMD EPYC).", "Our DFT code, r²SCAN+rVV10 single point with band energies, 3 runs (18 atoms, 24 k-points): from 15 s (bands at 27 k-points) to 18 s (bands at 30 k-points) on 16 vCPUs (AMD EPYC), summing to 51 s.", "Our DFT code, r²SCAN+rVV10+SOC single point with band energies, 2 runs (18 atoms, 12 k-points): 29 s (with a search for the band edges over many further k-points) and 31 s (bands at 13 k-points) on 16 vCPUs (AMD EPYC).", "Together these used 45 vCPU-minutes."]}}